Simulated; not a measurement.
{"formula": "Co2NiInN", "space_group": "P4/mmm", "property": "magnetic moments under pressure", "method": {"name": "r²SCAN, from cells of slightly less and more volume with the shape and atoms relaxed, at 0 K", "program": "dft", "known_error": "In our tests of r²SCAN on three strongly magnetic metals, the net moment's fall with pressure was within 12% of the measured one in two of them, but three times too small in YFe₂, and in 29 crystals whose d ln m/d ln V was 1 or more, another meta-GGA found no magnetic order in half, and typically differed by a factor of two in the rest."}, "notes": ["The remaining notes are on the crystal's structure and ground state.", "r²SCAN can give a metal moments that are too large, or that the real one lacks, and can choose the wrong order.", "r²SCAN puts the magnetic metals Cr, Fe and Co too low in energy beside many of their compounds, so this crystal's energy above the hull may be too high."], "values": {"log_moment_slope_with_log_volume": 1.15, "hydrostatic_bulk_modulus_GPa": 201}, "structure": {"cell": {"a": 3.795, "c": 3.9}, "sites": [["Co", "2e", 0, 0.5, 0.5], ["Ni", "1a", 0, 0, 0], ["In", "1c", 0.5, 0.5, 0], ["N", "1b", 0, 0, 0.5]], "relaxed_in": "r²SCAN", "starting_structure": "a calculated one from the Alexandria database"}, "ground_state": {"method": "r²SCAN", "program": "dft", "energy_above_hull_meV_per_atom": 71, "magnetic_order": "ferromagnetic"}, "notes_on_the_results": {"notes": ["With 2% less and more volume (steps of 0.02 in ln V), and the shape and atoms relaxed, in the same magnetic order, the pressure changes by +4.21 and −3.83 GPa, which is a bulk modulus of 201 GPa. Each 1% of volume changes a by 0.29% and c by 0.42%.", "The integral of the spin density's size, which is 0.54 μB per atom, changes by −2.37% when squeezed and by +2.24% when stretched, so d ln m/d ln V is 1.15. The net moment changes by −0.033 and +0.027 μB per formula unit."]}, "run_times": {"this_property": ["r²SCAN relaxation in a fixed cell, 5 runs (5 atoms, 1,458 k-points, spin-polarised, 1 step): 6 to 11 s each on 16 vCPUs, summing to 46 s."]}}